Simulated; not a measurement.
{"formula": "Sr3PdPt8", "space_group": "R-3m", "property": "relaxed structure and formation energy", "method": {"name": "r²SCAN", "program": "our DFT code", "known_error": "On alloys and other crystals with few anions or none in our tests, it missed measured formation enthalpies by 0.05 eV per atom and volumes by 1.5% on average. Its competing phases and elements may have used any of our builds. Put on one zero, their energies agreed within 0.13 meV per atom in nine of ten, but about one magnetic run in fifty ended in another state."}, "notes": ["A learned potential took the relaxation's first steps, and DFT finished it. No distortion of lower symmetry was looked for, except any that an order of spins or orbitals brings, so the crystal may be unstable against one.", "The values with spin–orbit coupling rest on a further run, with no atom moved. All the others leave it out. In our tests on six compounds, our DFT code and VASP differed by 0.01 eV per atom on average in the coupling's effect on the formation energy.", "The hull is built from a list of measured and predicted phases of these elements, in the same method. Most of those were relaxed by a learned potential and then loosely by DFT, which in a few left the potential's cell as it was.", "In our tests the cohesive energies of 22 transition metals missed by 0.4 eV per atom on average, and a compound carries its elements' errors in proportion.", "The states at the Fermi level are averaged over about 0.1 eV.", "A label such as Sr1 counts that element's sites, in the structure's order.", "The formation energy is relative to fcc Sr (ferromagnetic in r²SCAN, unlike the real metal; the moments lower that metal by about 8 meV per Sr atom), fcc Pd (ferromagnetic in r²SCAN, unlike the real metal; the moments lower that metal by about 10 meV per Pd atom) and fcc Pt.", "Our list of phases has no other structure of this formula, so none was compared."], "values": {"formation_energy_eV_per_atom": -0.745, "energy_above_hull_meV_per_atom": 37, "cohesive_energy_eV_per_atom": 5.32, "band_gap_eV": 0.0, "states_at_fermi_level_per_eV_per_atom": 0.6, "unenhanced_sommerfeld_coefficient_mJ_per_K2_per_mol_of_atoms": 1.42, "density_g_per_cm3": 13.83, "volume_Å3_per_atom": 19.3, "magnetic_order": "none", "formation_energy_with_spin_orbit_eV_per_atom": -0.717, "band_gap_with_spin_orbit_eV": 0.0, "states_at_fermi_level_with_spin_orbit_per_eV_per_atom": 0.61, "dimensions_of_bonding": 3, "is_polar": false, "nearest_neighbours_Å": {"Pt–Pt": 2.68, "Pd–Pt": 2.76, "Sr–Pt": 3.15}, "neighbours": {"Sr1": "18 Pt (6 at 3.17 and 12 at 3.51 Å) and 2 Sr at 3.75 Å", "Sr2": "9 Pt (6 at 3.15 and 3 at 3.35 Å), 3 Pd at 3.24 Å and 4 Sr (3 at 3.46 and 1 at 3.75 Å)", "Pd": "6 Pt at 2.76 Å and 6 Sr at 3.24 Å [icosahedron]", "Pt1": "9 Pt (3 at 2.68, 3 at 2.73 and 3 at 3.17 Å) and 3 Sr at 3.17 Å", "Pt2": "6 Pt (1 at 2.68, 3 at 2.73 and 2 at 2.76 Å), 1 Pd at 2.76 Å and 5 Sr (2 at 3.15, 1 at 3.35 and 2 at 3.51 Å) [icosahedron]"}, "lowest_mixture_of_other_formulas": [{"formula": "SrPt3", "space_group": "R-3m", "share_of_atoms": 0.5, "formation_energy_eV_per_atom": -0.782, "structure_is_from": "OQMD"}, {"formula": "Sr3Pd2Pt7", "space_group": "R-3m", "share_of_atoms": 0.5, "formation_energy_eV_per_atom": -0.781, "structure_is_from": "OQMD"}], "energy_above_that_mixture_meV_per_atom": 37}, "structure": {"cell": {"a": 5.484, "c": 26.683}, "sites": [["Sr", "3a", 0, 0, 0], ["Sr", "6c", 0, 0, 0.1404], ["Pd", "3b", 0, 0, 0.5], ["Pt", "6c", 0, 0, 0.3324], ["Pt", "18h", 0.1658, 0.8342, 0.2512]], "relaxed_in": "r²SCAN", "before_relaxation": {"source": "a calculated one from the Open Quantum Materials Database", "space_group": "R-3m", "cell": {"a": 5.523, "c": 26.956}, "sites": [["Sr", "3a", 0, 0, 0], ["Sr", "6c", 0, 0, 0.1407], ["Pd", "3b", 0, 0, 0.5], ["Pt", "6c", 0, 0, 0.3324], ["Pt", "18h", 0.1658, 0.8342, 0.251]]}}, "notes_on_the_results": {"notes": ["No lower state came from starting with parallel or opposed spins."]}, "run_times": {"relaxation_and_ground_state": ["The learned potential PET-MAD, first guess at the structure, which DFT may not use (12 atoms): 12 s on 4 vCPUs (AMD EPYC).", "Our DFT code, r²SCAN single point, 9 runs (12 atoms): from 12 s (49 k-points, spin-polarised) to 40 s (196 k-points, spin-polarised, light settings) on 4 vCPUs, summing to 3.8 min.", "Our DFT code, r²SCAN single point, 3 runs (spin-polarised, light settings): from 11 s (24 atoms, 98 k-points) to 20 s (12 atoms, 196 k-points) on 16 vCPUs, summing to 48 s.", "Our DFT code, r²SCAN relaxation, 2 runs (12 atoms): 8 s (196 k-points, 5 steps) and 14 s (500 k-points, 4 steps) on 16 vCPUs (AMD EPYC).", "Our DFT code, r²SCAN single point with band energies (12 atoms, 196 k-points, bands at 98 k-points): 13 s on 16 vCPUs (AMD EPYC).", "Our DFT code, r²SCAN single point with density of states (12 atoms, 108 k-points, 864-point k-mesh for the density of states): 27 s on 16 vCPUs (Intel Xeon).", "Our DFT code, r²SCAN+SOC single point with density of states (12 atoms, 108 k-points, 864-point k-mesh for the density of states): 28 s on 16 vCPUs (AMD EPYC).", "Together these used 53 vCPU-minutes."]}}